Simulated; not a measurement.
{"formula": "Y2InC", "space_group": "P6_3/mmc", "property": "electric field gradients and quadrupole couplings", "method": {"name": "r²SCAN", "program": "dft", "known_error": "In our tests on 74 crystals, 83 quadrupole couplings of various elements lay typically 10% from the measured ones, and within 25% four times in five, though small ones can be far off."}, "notes": ["The gradients are for atoms at rest. Vzz is the tensor's principal value of largest size. A coupling is the size of eQVzz/h, for the isotope's tabulated quadrupole moment Q (Stone, IAEA, INDC(NDS)-0833, 2021).", "Spin–orbit coupling is left out, which can move the gradients at and beside In. In our tests it moved some heavy elements' by next to nothing, and Bi's in Bi₂Se₃ by over half."], "caution": "Some of these results are doubtful; see the notes after them.", "values": {"sites": {"Y": {"Vzz_1e21_V_per_m2": 1.4, "asymmetry": 0.0}, "In": {"Vzz_1e21_V_per_m2": -33.5, "asymmetry": 0.0, "Vzz_axis": "along c", "isotope": "115In", "quadrupole_coupling_size_MHz": 625, "highest_NQR_line_MHz": 104}, "C": {"Vzz_1e21_V_per_m2": 0.51, "asymmetry": 0.0}}}, "structure": {"cell": {"a": 3.613, "c": 16.254}, "sites": [["Y", "4f", "1/3", "2/3", 0.5832], ["In", "2c", "1/3", "2/3", 0.25], ["C", "2a", 0, 0, 0]], "relaxed_in": "r²SCAN", "starting_structure": "a calculated one from the Alexandria database"}, "ground_state": {"method": "r²SCAN", "program": "dft", "energy_above_hull_meV_per_atom": 91, "magnetic_order": "none"}, "notes_on_the_results": {"notes": ["By Löwdin's projections, In's p orbital along the axis of Vzz holds 1.11 electrons, and the two across it 0.56 each on average. These counts move charge from anions to cations, so they compare only between sites with like neighbours, and to about 0.03 electron. In our tests such counts followed large changes of a gradient, but not always those of about 10%.", "At Y and C, a coarser mesh of k-points may change the gradient by up to a quarter, or by 0.04 × 10²¹ V/m² where it is small."]}, "run_times": {"this_property": ["r²SCAN single point with electric field gradients (8 atoms, 2,645 k-points): 10 s on 16 vCPUs (Intel Xeon).", "r²SCAN single point with electric field gradients (8 atoms, 1,200 k-points): 21 s on 4 vCPUs (Intel Xeon).", "r²SCAN single point (8 atoms, 588 k-points, spin-polarised): 63 s on 4 vCPUs (Intel Xeon).", "Together these used 8.3 vCPU-minutes."]}}